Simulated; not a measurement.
{"formula": "Fe3Ni", "space_group": "Immm", "property": "relaxed structure and formation energy", "method": {"name": "r²SCAN", "program": "dft", "known_error": "On magnetic metals in our tests, it missed measured formation enthalpies by 0.08 eV per atom and volumes by 2% on average. Its competing phases and elements may have used any of our builds. Put on one zero, their energies agreed within 0.13 meV per atom in nine of ten, but about one magnetic run in fifty ended in another state."}, "notes": ["A learned potential took the relaxation's first steps, and DFT finished it. No distortion of lower symmetry was looked for, except any that an order of spins or orbitals brings, so the crystal may be unstable against one.", "The hull is built from a list of measured and predicted phases of these elements, in the same method. Most of those were relaxed by a learned potential and then loosely by DFT, which in a few left the potential's cell as it was.", "In our tests the cohesive energies of 22 transition metals missed by 0.4 eV per atom on average, and a compound carries its elements' errors in proportion.", "The states at the Fermi level are averaged over about 0.1 eV.", "A label such as Fe1 counts that element's sites, in the structure's order.", "The formation energy is relative to ferromagnetic bcc Fe and ferromagnetic fcc Ni.", "r²SCAN puts the magnetic metals Cr, Fe and Co too low in energy beside many of their compounds, so one that has been made can seem unstable, most of all where that element is among its competing phases. In our tests, the formation energies of CoSb, Co₂P, Zr₂Co, HfCo₂, FeGe, FeSi and Cr₃Si lay about 0.1 to 0.2 eV per atom above measured ones, but those of Pt's alloys with Cr or Fe (CrPt₃, FePt, FePt₃ and Fe₃Pt) lay about as far below.", "r²SCAN can give a metal moments that are too large, or that the real one lacks, and can choose the wrong order."], "caution": "Some of these results are doubtful; see the notes after them.", "structure": {"cell": {"a": 2.894, "b": 3.997, "c": 8.012}, "sites": [["Fe", "2a", 0, 0, 0], ["Fe", "4j", 0.5, 0, 0.2491], ["Ni", "2c", 0.5, 0.5, 0]], "relaxed_in": "r²SCAN", "before_relaxation": {"source": "a calculated one from the Alexandria database", "space_group": "C2/m", "cell": {"a": 8.55, "b": 2.512, "c": 4.397, "beta": 101.03}, "sites": [["Fe", "2a", 0, 0, 0], ["Fe", "4i", 0.2454, 0, 0.7445], ["Ni", "2d", 0, 0.5, 0.5]]}}, "values": {"formation_energy_eV_per_atom": -0.036, "energy_above_hull_meV_per_atom": 30, "cohesive_energy_eV_per_atom": 4.7, "band_gap_eV": 0.0, "states_at_fermi_level_per_eV_per_atom": 0.79, "unenhanced_sommerfeld_coefficient_mJ_per_K2_per_mol_of_atoms": 1.87, "density_g_per_cm3": 8.11, "volume_Å3_per_atom": 11.58, "magnetic_order": "ferromagnetic", "kind_of_order_is_decided_in_this_method": true, "net_moment_μB_per_formula_unit": 9.23, "dimensions_of_bonding": 3, "is_polar": false, "nearest_neighbours_Å": {"Fe–Fe": 2.47, "Fe–Ni": 2.47}, "neighbours": {"Fe1": "10 Fe (4 at 2.47, 4 at 2.83 and 2 at 2.89 Å) and 4 Ni at 2.47 Å", "Fe2": "10 Fe (6 at 2.47, 2 at 2.83 and 2 at 2.89 Å) and 4 Ni (2 at 2.48 and 2 at 2.82 Å)", "Ni": "12 Fe (4 at 2.47, 4 at 2.48 and 4 at 2.82 Å) and 2 Ni at 2.89 Å"}, "lowest_mixture_of_other_formulas": [{"formula": "Fe8Ni", "space_group": "I4/mmm", "share_of_atoms": 0.643, "formation_energy_eV_per_atom": -0.044, "structure_is_from": "Alexandria"}, {"formula": "FeNi", "space_group": "P4/mmm", "share_of_atoms": 0.357, "formation_energy_eV_per_atom": -0.105, "structure_is_from": "the Materials Project"}], "energy_above_that_mixture_meV_per_atom": 30}, "notes_on_the_results": {"notes": ["The crystal's relaxation moved far from the starting structure.", "The crystal's relaxation began in space group C2/m with 4 atoms in the primitive cell, and ended within 0.03 Å of the higher symmetry of space group Immm.", "Another structure of this formula, one built by analogy with a form of Fe₃Co, in space group P4/mmm, lies 5 meV per atom below the crystal, which counts as a tie, and has nearly the same volume."]}, "run_times": {"relaxation_and_ground_state": ["The learned potential PET-OMat, first guess at the structure, which DFT may not use (4 atoms): 7 s on 4 vCPUs (AMD EPYC).", "r²SCAN single point, 20 runs: from 8 s (4 atoms, 768 k-points, light settings) to 51 s (8 atoms, 384 k-points, spin-polarised, light settings) on 4 vCPUs (Intel Xeon), summing to 6.2 min.", "r²SCAN single point, 4 runs (8 atoms, spin-polarised): from 10 s (480 k-points, light settings) to 23 s (1,024 k-points) on 16 vCPUs (Intel Xeon), summing to 56 s.", "r²SCAN relaxation, 9 runs (spin-polarised): from 19 s (8 atoms, 450 k-points, 5 steps) to 75 s (8 atoms, 924 k-points, 11 steps) on 16 vCPUs (Intel Xeon), summing to 5.4 min.", "r²SCAN single point with band energies (4 atoms, 5,184 k-points, bands at 656 k-points, spin-polarised): 23 s on 16 vCPUs (Intel Xeon).", "Together these used 2.2 vCPU-hours."]}}